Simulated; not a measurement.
{"formula": "Sr3BiRhO6", "space_group": "R-3c", "property": "lattice thermal conductivity", "of": {"temperature_K": 600}, "method": {"name": "the phonons' Boltzmann equation with three-phonon, four-phonon and isotope scattering, and wave-like tunnelling between branches, on forces from r²SCAN", "program": "The DFT code, phono3py 4.13 and FourPhonon 1.3, with our own scripts for the force constants", "known_error": "In our test of r²SCAN near 300 K on 7 crystals with such strongly damped phonons, it was typically a factor of 1.4 from the measured value, and mostly too low."}, "notes": ["The crystal is taken as perfectly ordered, and any mixing of its elements on one kind of site, as in a solid solution, would usually lower the conductivity, and greatly if their masses differ widely.", "The conductivity is a mean over directions, for the perfect lattice as it is at 0 K, whether or not that survives to this temperature.", "The force constants were fitted to the forces in 64 randomly displaced supercells, with Born charges found by perturbation theory with r²SCAN.", "The strongest bonds set the cubic forces' share, which says little of a loosely held atom.", "The carriers' medians are weighted by the heat that each mode carries, and that of the free path needn't be the product of the other two. These medians follow whichever modes still carry the heat, so more scattering can raise them.", "Branches are counted from the lowest at each wavevector.", "The phonons' mesh has 375 wavevectors, and a listed mode's share of the heat is that of all its equivalent wavevectors together. The modes nearest Γ also stand for the longer waves that the mesh misses, so their shares, and those of the lowest frequencies, depend on the mesh.", "Tunnelling between branches is in the conductivity, and is left out of the shares of the heat and of the medians.", "Wavevectors q are in the reciprocal axes of the conventional cell.", "The vibrations are calculated without spin–orbit coupling, which can shift them with such heavy atoms.", "The remaining notes are on the crystal's structure and ground state.", "With spin–orbit coupling a gap in r²SCAN is usually too narrow, so it needn't be nearer the real one than the gap without."], "caution": "Some of these results are doubtful; see the notes after them.", "values": {"conductivity_W_per_m_K": 1.8, "conductivity_by_axis_W_per_m_K": {"a": 1.6, "b": 1.6, "c": 2.4}, "isotopically_pure_conductivity_W_per_m_K": 1.8, "conductivity_in_100_nm_grains_W_per_m_K": 1.6, "conductivity_by_axis_within_one_100_nm_grain_W_per_m_K": {"a": 1.4, "b": 1.4, "c": 2.1}, "frequency_below_which_heat_is_carried_in_100_nm_grains_cm-1": {"50%": 61, "90%": 230}, "percent_of_heat_by_the_lowest_three_branches_in_100_nm_grains": 60, "lattice_thermal_diffusivity_mm2_per_s": 0.68, "isochoric_heat_capacity_MJ_per_m3_K": 2.72, "heat_carriers": {"median_free_path_nm": 11, "median_speed_km_per_s": 2.5, "median_lifetime_ps": 3.9, "percent_of_heat_capacity_that_carries_half_the_heat": 0.71}, "frequency_below_which_heat_is_carried_cm-1": {"50%": 51, "90%": 205}, "percent_of_heat_by_frequency_cm-1": {"0 to 50": 47, "50 to 100": 32, "100 to 150": 8, "150 to 200": 3, "200 to 250": 3, "250 to 300": 1, "300 to 350": 2, "over 350": 4}, "percent_of_heat_by_branch": {"1": 22, "2": 22, "3": 22, "4": 5, "5": 5, "6": 3, "7 to 66": 22}, "modes_that_carry_the_most_heat": [{"branch": 3, "at": "q = (1/5, 0, 0)", "equivalent_wavevectors": 6, "frequency_cm-1": 38, "speed_km_per_s": 4.7, "lifetime_ps": 11, "percent_of_heat": 7.4}, {"branch": 1, "at": "q = (1/5, 0, 0)", "equivalent_wavevectors": 6, "frequency_cm-1": 20, "speed_km_per_s": 2.5, "lifetime_ps": 20, "percent_of_heat": 4.0}, {"branch": 3, "at": "q = (0, 0, 1/5)", "equivalent_wavevectors": 2, "frequency_cm-1": 33, "speed_km_per_s": 5.8, "lifetime_ps": 16, "percent_of_heat": 3.8}, {"branch": 3, "at": "q = (1/5, 0, 1/5)", "equivalent_wavevectors": 6, "frequency_cm-1": 51, "speed_km_per_s": 5.0, "lifetime_ps": 5.3, "percent_of_heat": 3.2}, {"branch": 3, "at": "q = (0, 1/5, 1/5)", "equivalent_wavevectors": 6, "frequency_cm-1": 49, "speed_km_per_s": 4.9, "lifetime_ps": 5.2, "percent_of_heat": 3.1}, {"branch": 2, "at": "q = (0, 1/5, 1/5)", "equivalent_wavevectors": 6, "frequency_cm-1": 29, "speed_km_per_s": 2.9, "lifetime_ps": 14, "percent_of_heat": 3.0}, {"branch": 2, "at": "q = (1/5, 0, 0)", "equivalent_wavevectors": 6, "frequency_cm-1": 23, "speed_km_per_s": 2.8, "lifetime_ps": 11, "percent_of_heat": 2.7}, {"branch": 2, "at": "q = (1/5, 0, 1/5)", "equivalent_wavevectors": 6, "frequency_cm-1": 28, "speed_km_per_s": 2.9, "lifetime_ps": 13, "percent_of_heat": 2.6}], "heat_capacity_weighted_anharmonic_linewidth_percent_of_frequency": 5.4, "cubic_forces_at_classical_thermal_displacements_percent_of_harmonic": 22, "four_phonon_percent_of_heat_carrying_phonons_scattering": 9, "tunnelling_percent_of_conductivity": 28}, "structure": {"cell": {"a": 9.733, "c": 11.765}, "sites": [["Sr", "18e", 0.3684, 0, 0.25], ["Bi", "6a", 0, 0, 0.25], ["Rh", "6b", 0, 0, 0], ["O", "36f", 0.0241, 0.1824, 0.3946]], "relaxed_in": "r²SCAN", "starting_structure": "a guess, made by putting other elements into another crystal's structure, and relaxing or resizing it with learned potentials"}, "ground_state": {"method": "r²SCAN", "program": "dft", "energy_above_hull_meV_per_atom": 0, "magnetic_order": "none"}, "notes_on_the_results": {"notes": ["The conductivity would be 7% higher without four-phonon scattering, and unchanged in the relaxation-time approximation.", "Our own correction for the longest sound waves, which phono3py's mesh samples poorly, gives 11% of the conductivity.", "The grains' walls are taken to scatter every phonon. The conductivity in grains includes 0.51 W/(m K) of tunnelling, which was calculated again with the walls' scattering added to the modes' widths. The values by axis within one grain include tunnelling.", "Tunnelling isn't calculated again for the mean values without four-phonon scattering and with one isotope of each element, but is held at 0.51 W/(m K).", "By the fitted force constants, the lowest optical mode at Γ is 66 cm⁻¹, moving the atoms mostly perpendicular to c, with 80% of its kinetic energy on Bi and 14% on O; and the lowest mode of the waves that double the cell, at q = (1/2, 0, 1/2), is 56 cm⁻¹, moving the atoms mostly perpendicular to c, with 52% of its kinetic energy on Bi, 30% on Sr and 11% on O. A mode can be low because its atoms are heavy, so these shares needn't show which atom is held most loosely.", "At 600 K its phonons are strongly damped. Heat then also shifts their frequencies, which is left out, and can change the value by a third or more.", "A separate calculation of its harmonic spectrum, by frozen waves, found no imaginary mode at its own wavevectors.", "The remaining notes are on the crystal's structure and ground state.", "Without spin–orbit coupling, a wide gap in r²SCAN of an oxide of Bi is typically within about 10% of the measured edge of absorption."]}, "run_times": {"this_property": ["Drawing of randomly displaced supercells: 3 s on 4 vCPUs (Intel Xeon).", "r²SCAN single point, 52 runs: from 10 s (110 atoms, 2 k-points) to 39 s (110 atoms, 2×2×2 k-mesh) on 16 vCPUs (AMD EPYC), summing to 15 min.", "r²SCAN single point, 16 runs: from 29 s to 38 s (both of those: 66 atoms, 4 k-points) on 4 vCPUs (AMD EPYC), summing to 8.7 min.", "r²SCAN DFPT permittivity and Born charges with their ground state (22 atoms, 54 k-points, further k-points of its own for the field's response): 18 s on 16 vCPUs (AMD EPYC).", "phono3py and FourPhonon, phonon Boltzmann transport with three-phonon scattering and randomly sampled four-phonon processes, after a fit of force constants to given forces (22 atoms, 375 three-phonon q-points): 7.1 min on 16 vCPUs (AMD EPYC).", "Together these used 6.4 vCPU-hours."]}}